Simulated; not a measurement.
{"formula": "AgIBr2", "space_group": "C2/m", "property": "spin–orbit splittings at the band edges", "method": {"name": "r²SCAN with spin–orbit coupling", "program": "dft", "known_error": "In our tests on 11 semiconductors with no atom heavier than tellurium, r²SCAN's split-off energies were typically 5% under the measured ones (in Carrier and Wei, arXiv:cond-mat/0403409), while its gaps are usually too narrow, and its spin splittings have had only one test against measurement (Sakano et al., arXiv:1205.3005)."}, "notes": ["The bands, and so the gap, were made self-consistent with spin–orbit coupling, with no atom moved.", "The crystal has an inversion, which with time reversal keeps every level twofold, so no band's spins are split.", "Coordinates of k are in the reciprocal axes of the conventional cell."], "caution": "The crystal's structure or ground state is in some doubt; see the notes after the results.", "values": {"r²SCAN_gap_without_the_coupling_eV": 0.62, "r²SCAN_gap_with_the_coupling_eV": 0.6, "valence_top_at": "zone-boundary point k = (0, 0, 0.5)", "conduction_bottom_at": "zone-boundary point k = (1, 0, 0)", "valence_spin_splitting_meV": 0, "valence_spin_splitting_coefficient_α_eV_Å": 0, "conduction_spin_splitting_meV": 0, "conduction_spin_splitting_coefficient_α_eV_Å": 0}, "structure": {"cell": {"a": 7.364, "b": 4.147, "c": 7.941, "beta": 91.53}, "sites": [["Ag", "2a", 0, 0, 0], ["I", "2d", 0, 0.5, 0.5], ["Br", "4i", 0.3371, 0, 0.1863]], "relaxed_in": "r²SCAN+rVV10", "starting_structure": "a calculated one from the Alexandria database"}, "ground_state": {"method": "r²SCAN+rVV10", "program": "dft", "energy_above_hull_meV_per_atom": 21, "magnetic_order": "none"}, "notes_on_the_results": {"notes": ["Without the coupling, neither edge is a threefold level that lies clear of the other bands, so no split-off energy is given.", "The remaining notes are on the crystal's structure and ground state.", "At its size, the gap in r²SCAN+rVV10 is typically 20 to 40% too narrow, by our tests, and can be under half the real one."]}, "run_times": {"this_property": ["r²SCAN single point, 2 runs (4 atoms): 11 s (96 k-points) and 20 s (324 k-points) on 4 vCPUs (Intel Xeon).", "r²SCAN single point with band energies, 3 runs (4 atoms, 180 k-points): from 6 s (bands at 16 k-points) to 14 s (bands at 265 k-points) on 4 vCPUs (Intel Xeon), summing to 26 s.", "r²SCAN+SOC single point with band energies (4 atoms, 120 k-points, with a search for the band edges over many further k-points): 7 s on 16 vCPUs (Intel Xeon).", "Together these used 5.7 vCPU-minutes."]}}